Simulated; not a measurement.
{"material": "amorphous LaTaO₄ on 4H-SiC", "family": "amorphous insulators on GaN and silicon carbide", "design": {"channel": "4H-SiC", "host": "La", "guest": "Ta", "share": 0.5, "nitrogen": 0}, "what": "one periodic stack of amorphous LaTaO₄ and 4H-SiC(0001), with two interfaces", "formula": "La15Ta15C120H24O72Si120", "method": "Quenched from the melt with the learned potential PET-MAD, and partly relaxed in r²SCAN with the channel's inner planes held. The barriers use this stack's line-up, HSE06 edges for the channel, and dielectric-dependent PBE0 edges for the vibrating glass. The channel is two mirrored halves, whose backs are capped with hydrogen and face each other across a gap.", "check_against_measurements": {"summary": "Barriers for holes were compared with 18 photoemission values from three groups, mostly of simple oxides on GaN. A change of insulator within one group's values was 0.63 eV off, against 1.03 eV for predicting no change, but among the metal oxides alone it was hardly better than predicting no change. Barriers for electrons failed the same check (1.6 eV off, no better than no change), and oxynitrides, the interface's own dipole and the other properties are unchecked.", "properties": {"barrier for holes": {"bar": "missed, with an error in a change of 0.63 eV, where 0.5 was allowed and predicting no change gives 1.03", "least_change_taken_as_resolved": "0.65 eV"}}, "failed": {"barrier for electrons": "an error in a change of 1.63 eV, against a bar of 0.50 and 1.60 for predicting no change"}}, "known_limit": "Against 12 measured cases on GaN and SiC, ten of this method's conduction edges were within about 0.8 eV, as often high as low. MgO's was about 3 eV too low, and that of an oxide of Al and Ti 1.5 eV too high. So a change in the barrier for electrons between insulators was no better than predicting none.", "caveats": ["By our own rule, a cell is partly crystallised if its cations' strongest Bragg peak is over half a perfect crystal's. Glassy ones have 0.15 to 0.4 of it, and some lie between.", "The hybrid's gaps of these glasses can miss those of real films by about 2 eV either way. Silica's is 9.9 eV against a measured 8.9 (Afanas'ev and Stesmans, 2000), and MgO's barriers on GaN are 2.3 eV for holes and 0.1 for electrons, against a measured 1.2 and 2.8 (Supardan and colleagues, 2019)."], "quench_ps": 13.8, "partly_crystallised": false, "strongest_bragg_peak_of_the_cations": 0.247, "barriers_ev": {"electrons": 0.529, "holes": 2.133}, "r2scan_gap_at_one_k_point_ev": 2.297, "largest_force_left_ev_angstrom": 0.073, "structure_from_learned_potential": {"lattice_angstrom": [[9.228, 5.328, 0.0], [-9.228, 5.328, 0.0], [0.0, 0.0, 45.124]], "sites_fractional": [["Si", 0.9989, 0.5005, 0.6086], ["Si", 0.1643, 0.8316, 0.607], ["Si", 0.9952, 0.9954, 0.6051], ["Si", 0.1607, 0.3279, 0.6086], ["Si", 0.3317, 0.6673, 0.6074], ["Si", 0.3267, 0.1656, 0.6064], ["Si", 0.4985, 0.498, 0.6083], ["Si", 0.663, 0.8322, 0.6063], ["Si", 0.499, 0.0013, 0.6059], ["Si", 0.6645, 0.3311, 0.6089], ["Si", 0.8297, 0.6645, 0.607], ["Si", 0.8312, 0.1641, 0.608], ["C", 0.1655, 0.6652, 0.5934], ["C", 0.3316, 0.0007, 0.5935], ["C", 0.1616, 0.1648, 0.5925], ["C", 0.3301, 0.4972, 0.5952], ["C", 0.4976, 0.8331, 0.5929], ["C", 0.498, 0.3319, 0.5942], ["C", 0.6631, 0.6651, 0.5934], ["C", 0.8293, 0.9975, 0.5931], ["C", 0.6659, 0.167, 0.5935], ["C", 0.8306, 0.498, 0.5943], ["C", 0.9965, 0.8296, 0.5928], ["C", 0.998, 0.3324, 0.5942], ["Si", 0.1663, 0.666, 0.5517], ["Si", 0.3331, 0.0002, 0.5514], ["Si", 0.1658, 0.1668, 0.5511], ["Si", 0.3324, 0.4992, 0.5522], ["Si", 0.4995, 0.8332, 0.5512], ["Si", 0.5, 0.3333, 0.5519], ["Si", 0.666, 0.6662, 0.5515], ["Si", 0.8325, 0.9997, 0.5513], ["Si", 0.6668, 0.1673, 0.5516], ["Si", 0.8328, 0.4994, 0.552], ["Si", 0.9992, 0.8322, 0.5512], ["Si", 0.9999, 0.3334, 0.5521], ["C", 0.1667, 0.5, 0.5377], ["C", 0.3333, 0.8333, 0.5377], ["C", 0.1667, 1.0, 0.5377], ["C", 0.3333, 0.3333, 0.5377], ["C", 0.5, 0.6667, 0.5377], ["C", 0.5, 0.1667, 0.5377], ["C", 0.6667, 0.5, 0.5377], ["C", 0.8333, 0.8333, 0.5377], ["C", 0.6667, 1.0, 0.5377], ["C", 0.8333, 0.3333, 0.5377], ["C", 0.0, 0.6667, 0.5377], ["C", 0.0, 0.1667, 0.5377], ["Si", 0.1667, 0.5, 0.4957], ["Si", 0.3333, 0.8333, 0.4957], ["Si", 0.1667, 1.0, 0.4957], ["Si", 0.3333, 0.3333, 0.4957], ["Si", 0.5, 0.6667, 0.4957], ["Si", 0.5, 0.1667, 0.4957], ["Si", 0.6667, 0.5, 0.4957], ["Si", 0.8333, 0.8333, 0.4957], ["Si", 0.6667, 1.0, 0.4957], ["Si", 0.8333, 0.3333, 0.4957], ["Si", 0.0, 0.6667, 0.4957], ["Si", 0.0, 0.1667, 0.4957], ["C", 0.1667, 0.6667, 0.4817], ["C", 0.3333, 0.0, 0.4817], ["C", 0.1667, 0.1667, 0.4817], ["C", 0.3333, 0.5, 0.4817], ["C", 0.5, 0.8333, 0.4817], ["C", 0.5, 0.3333, 0.4817], ["C", 0.6667, 0.6667, 0.4817], ["C", 0.8333, 0.0, 0.4817], ["C", 0.6667, 0.1667, 0.4817], ["C", 0.8333, 0.5, 0.4817], ["C", 0.0, 0.8333, 0.4817], ["C", 0.0, 0.3333, 0.4817], ["Si", 0.1667, 0.6667, 0.4399], ["Si", 0.3333, 0.0, 0.4399], ["Si", 0.1667, 0.1667, 0.4399], ["Si", 0.3333, 0.5, 0.4399], ["Si", 0.5, 0.8333, 0.4399], ["Si", 0.5, 0.3333, 0.4399], ["Si", 0.6667, 0.6667, 0.4399], ["Si", 0.8333, 0.0, 0.4399], ["Si", 0.6667, 0.1667, 0.4399], ["Si", 0.8333, 0.5, 0.4399], ["Si", 0.0, 0.8333, 0.4399], ["Si", 0.0, 0.3333, 0.4399], ["C", 1.0, 0.5, 0.4261], ["C", 0.1667, 0.8333, 0.4261], ["C", 0.0, 0.0, 0.4261], ["C", 0.1667, 0.3333, 0.4261], ["C", 0.3333, 0.6667, 0.4261], ["C", 0.3333, 0.1667, 0.4261], ["C", 0.5, 0.5, 0.4261], ["C", 0.6667, 0.8333, 0.4261], ["C", 0.5, 1.0, 0.4261], ["C", 0.6667, 0.3333, 0.4261], ["C", 0.8333, 0.6667, 0.4261], ["C", 0.8333, 0.1667, 0.4261], ["Si", 1.0, 0.5, 0.3841], ["Si", 0.1667, 0.8333, 0.3841], ["Si", 0.0, 0.0, 0.3841], ["Si", 0.1667, 0.3333, 0.3841], ["Si", 0.3333, 0.6667, 0.3841], ["Si", 0.3333, 0.1667, 0.3841], ["Si", 0.5, 0.5, 0.3841], ["Si", 0.6667, 0.8333, 0.3841], ["Si", 0.5, 1.0, 0.3841], ["Si", 0.6667, 0.3333, 0.3841], ["Si", 0.8333, 0.6667, 0.3841], ["Si", 0.8333, 0.1667, 0.3841], ["C", 0.1667, 0.6667, 0.3701], ["C", 0.3333, 0.0, 0.3701], ["C", 0.1667, 0.1667, 0.3701], ["C", 0.3333, 0.5, 0.3701], ["C", 0.5, 0.8333, 0.3701], ["C", 0.5, 0.3333, 0.3701], ["C", 0.6667, 0.6667, 0.3701], ["C", 0.8333, 0.0, 0.3701], ["C", 0.6667, 0.1667, 0.3701], ["C", 0.8333, 0.5, 0.3701], ["C", 0.0, 0.8333, 0.3701], ["C", 0.0, 0.3333, 0.3701], ["H", 0.1667, 0.6667, 0.3464], ["H", 0.3333, 0.0, 0.3464], ["H", 0.1667, 0.1667, 0.3464], ["H", 0.3333, 0.5, 0.3464], ["H", 0.5, 0.8333, 0.3464], ["H", 0.5, 0.3333, 0.3464], ["H", 0.6667, 0.6667, 0.3464], ["H", 0.8333, 0.0, 0.3464], ["H", 0.6667, 0.1667, 0.3464], ["H", 0.8333, 0.5, 0.3464], ["H", 0.0, 0.8333, 0.3464], ["H", 0.0, 0.3333, 0.3464], ["Si", 0.0058, 0.5098, 0.9983], ["Si", 0.1713, 0.8398, 0.0013], ["Si", 0.9992, 0.0001, 1.0], ["Si", 0.1686, 0.33, 0.9985], ["Si", 0.3369, 0.6719, 0.9995], ["Si", 0.3379, 0.171, 0.9999], ["Si", 0.5024, 0.5023, 0.9991], ["Si", 0.6641, 0.8367, 0.9979], ["Si", 0.5008, 0.0016, 0.9994], ["Si", 0.6675, 0.3394, 0.999], ["Si", 0.8397, 0.6699, 0.9989], ["Si", 0.8349, 0.17, 0.0073], ["C", 0.17, 0.671, 0.0142], ["C", 0.3376, 0.0053, 0.0141], ["C", 0.1676, 0.166, 0.0137], ["C", 0.3337, 0.5007, 0.0127], ["C", 0.5021, 0.8368, 0.0141], ["C", 0.5022, 0.3369, 0.0142], ["C", 0.6702, 0.6712, 0.0121], ["C", 0.8325, 0.0013, 0.0137], ["C", 0.6679, 0.1712, 0.0131], ["C", 0.8361, 0.502, 0.0131], ["C", 0.0016, 0.8359, 0.0143], ["C", 0.0037, 0.3385, 0.0123], ["Si", 0.1672, 0.6676, 0.0557], ["Si", 0.3338, 0.0007, 0.0558], ["Si", 0.1675, 0.1666, 0.0556], ["Si", 0.3337, 0.5, 0.0551], ["Si", 0.4999, 0.8334, 0.0556], ["Si", 0.5003, 0.3343, 0.0557], ["Si", 0.667, 0.6673, 0.0549], ["Si", 0.8327, 0.9992, 0.0564], ["Si", 0.6661, 0.1674, 0.0562], ["Si", 0.8338, 0.5008, 0.0553], ["Si", 0.0003, 0.8336, 0.0559], ["Si", 0.0014, 0.3352, 0.056], ["C", 0.1667, 0.5, 0.0696], ["C", 0.3333, 0.8333, 0.0696], ["C", 0.1667, 1.0, 0.0696], ["C", 0.3333, 0.3333, 0.0696], ["C", 0.5, 0.6667, 0.0696], ["C", 0.5, 0.1667, 0.0696], ["C", 0.6667, 0.5, 0.0696], ["C", 0.8333, 0.8333, 0.0696], ["C", 0.6667, 1.0, 0.0696], ["C", 0.8333, 0.3333, 0.0696], ["C", 0.0, 0.6667, 0.0696], ["C", 0.0, 0.1667, 0.0696], ["Si", 0.1667, 0.5, 0.1116], ["Si", 0.3333, 0.8333, 0.1116], ["Si", 0.1667, 1.0, 0.1116], ["Si", 0.3333, 0.3333, 0.1116], ["Si", 0.5, 0.6667, 0.1116], ["Si", 0.5, 0.1667, 0.1116], ["Si", 0.6667, 0.5, 0.1116], ["Si", 0.8333, 0.8333, 0.1116], ["Si", 0.6667, 1.0, 0.1116], ["Si", 0.8333, 0.3333, 0.1116], ["Si", 0.0, 0.6667, 0.1116], ["Si", 0.0, 0.1667, 0.1116], ["C", 0.1667, 0.6667, 0.1256], ["C", 0.3333, 0.0, 0.1256], ["C", 0.1667, 0.1667, 0.1256], ["C", 0.3333, 0.5, 0.1256], ["C", 0.5, 0.8333, 0.1256], ["C", 0.5, 0.3333, 0.1256], ["C", 0.6667, 0.6667, 0.1256], ["C", 0.8333, 0.0, 0.1256], ["C", 0.6667, 0.1667, 0.1256], ["C", 0.8333, 0.5, 0.1256], ["C", 0.0, 0.8333, 0.1256], ["C", 0.0, 0.3333, 0.1256], ["Si", 0.1667, 0.6667, 0.1674], ["Si", 0.3333, 0.0, 0.1674], ["Si", 0.1667, 0.1667, 0.1674], ["Si", 0.3333, 0.5, 0.1674], ["Si", 0.5, 0.8333, 0.1674], ["Si", 0.5, 0.3333, 0.1674], ["Si", 0.6667, 0.6667, 0.1674], ["Si", 0.8333, 0.0, 0.1674], ["Si", 0.6667, 0.1667, 0.1674], ["Si", 0.8333, 0.5, 0.1674], ["Si", 0.0, 0.8333, 0.1674], ["Si", 0.0, 0.3333, 0.1674], ["C", 1.0, 0.5, 0.1812], ["C", 0.1667, 0.8333, 0.1812], ["C", 0.0, 0.0, 0.1812], ["C", 0.1667, 0.3333, 0.1812], ["C", 0.3333, 0.6667, 0.1812], ["C", 0.3333, 0.1667, 0.1812], ["C", 0.5, 0.5, 0.1812], ["C", 0.6667, 0.8333, 0.1812], ["C", 0.5, 1.0, 0.1812], ["C", 0.6667, 0.3333, 0.1812], ["C", 0.8333, 0.6667, 0.1812], ["C", 0.8333, 0.1667, 0.1812], ["Si", 1.0, 0.5, 0.2232], ["Si", 0.1667, 0.8333, 0.2232], ["Si", 0.0, 0.0, 0.2232], ["Si", 0.1667, 0.3333, 0.2232], ["Si", 0.3333, 0.6667, 0.2232], ["Si", 0.3333, 0.1667, 0.2232], ["Si", 0.5, 0.5, 0.2232], ["Si", 0.6667, 0.8333, 0.2232], ["Si", 0.5, 1.0, 0.2232], ["Si", 0.6667, 0.3333, 0.2232], ["Si", 0.8333, 0.6667, 0.2232], ["Si", 0.8333, 0.1667, 0.2232], ["C", 0.1667, 0.6667, 0.2372], ["C", 0.3333, 0.0, 0.2372], ["C", 0.1667, 0.1667, 0.2372], ["C", 0.3333, 0.5, 0.2372], ["C", 0.5, 0.8333, 0.2372], ["C", 0.5, 0.3333, 0.2372], ["C", 0.6667, 0.6667, 0.2372], ["C", 0.8333, 0.0, 0.2372], ["C", 0.6667, 0.1667, 0.2372], ["C", 0.8333, 0.5, 0.2372], ["C", 0.0, 0.8333, 0.2372], ["C", 0.0, 0.3333, 0.2372], ["H", 0.1667, 0.6667, 0.2609], ["H", 0.3333, 0.0, 0.2609], ["H", 0.1667, 0.1667, 0.2609], ["H", 0.3333, 0.5, 0.2609], ["H", 0.5, 0.8333, 0.2609], ["H", 0.5, 0.3333, 0.2609], ["H", 0.6667, 0.6667, 0.2609], ["H", 0.8333, 0.0, 0.2609], ["H", 0.6667, 0.1667, 0.2609], ["H", 0.8333, 0.5, 0.2609], ["H", 0.0, 0.8333, 0.2609], ["H", 0.0, 0.3333, 0.2609], ["O", 0.4076, 0.2524, 0.8577], ["O", 0.5062, 0.4945, 0.9626], ["O", 0.6585, 0.3175, 0.7175], ["O", 0.814, 0.1806, 0.7272], ["Ta", 0.4049, 0.8581, 0.7355], ["O", 0.1883, 0.3778, 0.7454], ["O", 0.5776, 0.7436, 0.8216], ["La", 0.4613, 0.5983, 0.7757], ["O", 0.3436, 0.4326, 0.8163], ["O", 0.1901, 0.0185, 0.6903], ["Ta", 0.9281, 0.1738, 0.8036], ["O", 0.5032, 0.9939, 0.6428], ["O", 0.9888, 0.1329, 0.7685], ["O", 0.1548, 0.3099, 0.6455], ["O", 0.2743, 0.2926, 0.6973], ["O", 0.264, 0.6218, 0.8016], ["O", 0.0097, 0.3311, 0.9048], ["La", 0.8538, 0.3189, 0.678], ["O", 0.7814, 0.83, 0.8732], ["O", 0.7266, 0.6083, 0.8343], ["O", 0.8266, 0.8092, 0.6923], ["Ta", 0.6913, 0.2104, 0.7498], ["O", 0.5718, 0.1989, 0.8235], ["O", 0.4928, 0.0634, 0.7528], ["O", 0.0235, 0.5336, 0.9625], ["O", 0.6233, 0.5161, 0.6998], ["O", 0.6594, 0.3228, 0.6454], ["O", 0.3452, 0.681, 0.9637], ["O", 0.4999, 0.1852, 0.9104], ["O", 0.693, 0.685, 0.7494], ["La", 0.2601, 0.5077, 0.6878], ["O", 0.3358, 0.6554, 0.737], ["O", 0.5187, 0.6958, 0.689], ["O", 0.906, 0.5491, 0.9086], ["O", 0.3228, 0.8072, 0.6927], ["La", 0.0804, 0.5455, 0.7556], ["O", 0.7864, 0.0086, 0.8252], ["O", 0.0431, 0.9557, 0.7472], ["O", 0.8154, 0.6661, 0.6436], ["Ta", 0.6719, 0.669, 0.671], ["Ta", 0.7729, 0.8067, 0.8334], ["O", 0.9957, 0.3808, 0.7999], ["Ta", 0.186, 0.4664, 0.8288], ["O", 0.5483, 0.8581, 0.7636], ["O", 0.7432, 0.1565, 0.7872], ["O", 0.2469, 0.9773, 0.8014], ["O", 0.5061, 0.0087, 0.964], ["O", 0.3436, 0.3346, 0.9139], ["La", 0.7956, 0.9281, 0.7326], ["O", 0.159, 0.3121, 0.9628], ["O", 0.9917, 0.6668, 0.7891], ["O", 0.9431, 0.8825, 0.8072], ["La", 0.4593, 0.8678, 0.9252], ["O", 0.0761, 0.2441, 0.832], ["O", 0.584, 0.4343, 0.7748], ["O", 0.3156, 0.2053, 0.7526], ["O", 0.649, 0.8245, 0.6435], ["Ta", 0.0497, 0.7051, 0.9357], ["O", 0.9823, 0.994, 0.9644], ["Ta", 0.5267, 0.1774, 0.8685], ["O", 0.6511, 0.3408, 0.963], ["O", 0.2213, 0.8213, 0.75], ["La", 0.7445, 0.7454, 0.9264], ["O", 0.3461, 0.682, 0.6441], ["O", 0.1726, 0.8472, 0.965], ["O", 0.663, 0.8458, 0.962], ["La", 0.386, 0.2336, 0.803], ["La", 0.1502, 0.0965, 0.9302], ["O", 0.9057, 0.6265, 0.7287], ["Ta", 0.5136, 0.3499, 0.9349], ["O", 0.8611, 0.6728, 0.9628], ["La", 0.8049, 0.4559, 0.8155], ["Ta", 0.1556, 0.195, 0.7366], ["Ta", 0.9247, 0.418, 0.8859], ["La", 0.2489, 0.4972, 0.9277], ["O", 0.9992, 0.5035, 0.6445], ["O", 0.3086, 0.1699, 0.6425], ["O", 0.0606, 0.5092, 0.7031], ["Ta", 0.1252, 0.125, 0.6698], ["O", 0.0171, 0.4981, 0.85], ["O", 0.6301, 0.4936, 0.9079], ["O", 0.0192, 0.8434, 0.9157], ["O", 0.8287, 0.1586, 0.6436], ["O", 0.5833, 0.9581, 0.7047], ["La", 0.4751, 0.2651, 0.6815], ["Ta", 0.079, 0.8661, 0.7806], ["O", 0.9966, 0.9953, 0.6415], ["O", 0.0041, 0.1218, 0.7019], ["Ta", 0.7138, 0.5211, 0.7397], ["O", 0.5114, 0.5042, 0.6449], ["O", 0.2682, 0.5219, 0.866], ["Ta", 0.4935, 0.8517, 0.6695], ["O", 0.2034, 0.7074, 0.9149], ["O", 0.3465, 0.1824, 0.9632], ["O", 0.4693, 0.9832, 0.865], ["La", 0.4852, 0.5191, 0.8692], ["O", 0.739, 0.2988, 0.8695], ["La", 0.0602, 0.7517, 0.6856], ["O", 0.1598, 0.8298, 0.6422], ["O", 0.4992, 0.6794, 0.9073], ["O", 0.8027, 0.4092, 0.7638], ["La", 0.5348, 0.9525, 0.8134]]}, "structure_after_r2scan": {"lattice_angstrom": [[9.228, 5.328, 0.0], [-9.228, 5.328, 0.0], [0.0, 0.0, 45.124]], "sites_fractional": [["Si", 0.0008, 0.4991, 0.6098], ["Si", 0.1626, 0.8301, 0.6084], ["Si", 0.9957, 0.995, 0.6054], ["Si", 0.1608, 0.3272, 0.608], ["Si", 0.333, 0.6689, 0.6066], ["Si", 0.3277, 0.1663, 0.606], ["Si", 0.4982, 0.4987, 0.6081], ["Si", 0.6639, 0.8321, 0.6064], ["Si", 0.4988, 0.0013, 0.6058], ["Si", 0.6644, 0.3303, 0.6091], ["Si", 0.8294, 0.6636, 0.6068], ["Si", 0.8307, 0.1636, 0.6084], ["C", 0.1653, 0.6652, 0.5939], ["C", 0.3304, 0.9993, 0.5939], ["C", 0.1617, 0.1641, 0.5924], ["C", 0.33, 0.4975, 0.595], ["C", 0.4991, 0.8341, 0.5927], ["C", 0.4987, 0.3327, 0.5941], ["C", 0.6632, 0.665, 0.5932], ["C", 0.8303, 0.9976, 0.5934], ["C", 0.6658, 0.1665, 0.5936], ["C", 0.8323, 0.4976, 0.5948], ["C", 0.9966, 0.8295, 0.5932], ["C", 0.9978, 0.3316, 0.5944], ["Si", 0.1659, 0.666, 0.552], ["Si", 0.3327, 0.9997, 0.5517], ["Si", 0.1656, 0.1664, 0.551], ["Si", 0.3323, 0.4992, 0.5521], ["Si", 0.5, 0.8336, 0.5511], ["Si", 0.5003, 0.3335, 0.5519], ["Si", 0.666, 0.6663, 0.5515], ["Si", 0.8326, 0.9996, 0.5515], ["Si", 0.6669, 0.1671, 0.5518], ["Si", 0.8333, 0.4991, 0.5523], ["Si", 0.9994, 0.8322, 0.5515], ["Si", 0.9996, 0.3332, 0.5522], ["C", 0.1667, 0.5, 0.5377], ["C", 0.3333, 0.8333, 0.5377], ["C", 0.1667, 1.0, 0.5377], ["C", 0.3333, 0.3333, 0.5377], ["C", 0.5, 0.6667, 0.5377], ["C", 0.5, 0.1667, 0.5377], ["C", 0.6667, 0.5, 0.5377], ["C", 0.8333, 0.8333, 0.5377], ["C", 0.6667, 1.0, 0.5377], ["C", 0.8333, 0.3333, 0.5377], ["C", 0.0, 0.6667, 0.5377], ["C", 0.0, 0.1667, 0.5377], ["Si", 0.1667, 0.5, 0.4957], ["Si", 0.3333, 0.8333, 0.4957], ["Si", 0.1667, 1.0, 0.4957], ["Si", 0.3333, 0.3333, 0.4957], ["Si", 0.5, 0.6667, 0.4957], ["Si", 0.5, 0.1667, 0.4957], ["Si", 0.6667, 0.5, 0.4957], ["Si", 0.8333, 0.8333, 0.4957], ["Si", 0.6667, 1.0, 0.4957], ["Si", 0.8333, 0.3333, 0.4957], ["Si", 0.0, 0.6667, 0.4957], ["Si", 0.0, 0.1667, 0.4957], ["C", 0.1667, 0.6667, 0.4817], ["C", 0.3333, 0.0, 0.4817], ["C", 0.1667, 0.1667, 0.4817], ["C", 0.3333, 0.5, 0.4817], ["C", 0.5, 0.8333, 0.4817], ["C", 0.5, 0.3333, 0.4817], ["C", 0.6667, 0.6667, 0.4817], ["C", 0.8333, 0.0, 0.4817], ["C", 0.6667, 0.1667, 0.4817], ["C", 0.8333, 0.5, 0.4817], ["C", 0.0, 0.8333, 0.4817], ["C", 0.0, 0.3333, 0.4817], ["Si", 0.1667, 0.6667, 0.4399], ["Si", 0.3333, 0.0, 0.4399], ["Si", 0.1667, 0.1667, 0.4399], ["Si", 0.3333, 0.5, 0.4399], ["Si", 0.5, 0.8333, 0.4399], ["Si", 0.5, 0.3333, 0.4399], ["Si", 0.6667, 0.6667, 0.4399], ["Si", 0.8333, 0.0, 0.4399], ["Si", 0.6667, 0.1667, 0.4399], ["Si", 0.8333, 0.5, 0.4399], ["Si", 0.0, 0.8333, 0.4399], ["Si", 0.0, 0.3333, 0.4399], ["C", 1.0, 0.5, 0.4261], ["C", 0.1667, 0.8333, 0.4261], ["C", 0.0, 0.0, 0.4261], ["C", 0.1667, 0.3333, 0.4261], ["C", 0.3333, 0.6667, 0.4261], ["C", 0.3333, 0.1667, 0.4261], ["C", 0.5, 0.5, 0.4261], ["C", 0.6667, 0.8333, 0.4261], ["C", 0.5, 1.0, 0.4261], ["C", 0.6667, 0.3333, 0.4261], ["C", 0.8333, 0.6667, 0.4261], ["C", 0.8333, 0.1667, 0.4261], ["Si", 1.0, 0.5, 0.3841], ["Si", 0.1667, 0.8333, 0.3841], ["Si", 0.0, 0.0, 0.3841], ["Si", 0.1667, 0.3333, 0.3841], ["Si", 0.3333, 0.6667, 0.3841], ["Si", 0.3333, 0.1667, 0.3841], ["Si", 0.5, 0.5, 0.3841], ["Si", 0.6667, 0.8333, 0.3841], ["Si", 0.5, 1.0, 0.3841], ["Si", 0.6667, 0.3333, 0.3841], ["Si", 0.8333, 0.6667, 0.3841], ["Si", 0.8333, 0.1667, 0.3841], ["C", 0.1667, 0.6667, 0.3701], ["C", 0.3333, 0.0, 0.3701], ["C", 0.1667, 0.1667, 0.3701], ["C", 0.3333, 0.5, 0.3701], ["C", 0.5, 0.8333, 0.3701], ["C", 0.5, 0.3333, 0.3701], ["C", 0.6667, 0.6667, 0.3701], ["C", 0.8333, 0.0, 0.3701], ["C", 0.6667, 0.1667, 0.3701], ["C", 0.8333, 0.5, 0.3701], ["C", 0.0, 0.8333, 0.3701], ["C", 0.0, 0.3333, 0.3701], ["H", 0.1667, 0.6667, 0.3464], ["H", 0.3333, 0.0, 0.3464], ["H", 0.1667, 0.1667, 0.3464], ["H", 0.3333, 0.5, 0.3464], ["H", 0.5, 0.8333, 0.3464], ["H", 0.5, 0.3333, 0.3464], ["H", 0.6667, 0.6667, 0.3464], ["H", 0.8333, 0.0, 0.3464], ["H", 0.6667, 0.1667, 0.3464], ["H", 0.8333, 0.5, 0.3464], ["H", 0.0, 0.8333, 0.3464], ["H", 0.0, 0.3333, 0.3464], ["Si", 0.0057, 0.5077, 0.9986], ["Si", 0.171, 0.8373, 0.0012], ["Si", 0.9993, 0.9988, 0.0002], ["Si", 0.1688, 0.3286, 0.9986], ["Si", 0.3371, 0.6694, 0.9996], ["Si", 0.3371, 0.1682, 0.9999], ["Si", 0.5028, 0.4995, 0.9986], ["Si", 0.6644, 0.8349, 0.9978], ["Si", 0.501, 0.9996, 0.9996], ["Si", 0.6674, 0.3364, 0.9994], ["Si", 0.84, 0.6677, 0.9989], ["Si", 0.8349, 0.1683, 0.0071], ["C", 0.1704, 0.6693, 0.0142], ["C", 0.3371, 0.003, 0.0141], ["C", 0.1678, 0.1646, 0.0138], ["C", 0.3347, 0.4991, 0.0127], ["C", 0.5021, 0.8346, 0.0141], ["C", 0.5019, 0.3346, 0.0141], ["C", 0.6702, 0.669, 0.0118], ["C", 0.8325, 0.9998, 0.0138], ["C", 0.6681, 0.1692, 0.0136], ["C", 0.8359, 0.5, 0.0132], ["C", 0.0017, 0.8342, 0.0143], ["C", 0.0036, 0.3368, 0.0124], ["Si", 0.1672, 0.6673, 0.0556], ["Si", 0.3336, 0.0002, 0.0557], ["Si", 0.1675, 0.1662, 0.0555], ["Si", 0.334, 0.4996, 0.0549], ["Si", 0.4999, 0.8329, 0.0555], ["Si", 0.5001, 0.3339, 0.0556], ["Si", 0.6669, 0.6668, 0.0546], ["Si", 0.8326, 0.999, 0.0563], ["Si", 0.6662, 0.167, 0.0563], ["Si", 0.8337, 0.5004, 0.0552], ["Si", 0.0003, 0.8333, 0.0557], ["Si", 0.0012, 0.3347, 0.0559], ["C", 0.1667, 0.5, 0.0696], ["C", 0.3333, 0.8333, 0.0696], ["C", 0.1667, 1.0, 0.0696], ["C", 0.3333, 0.3333, 0.0696], ["C", 0.5, 0.6667, 0.0696], ["C", 0.5, 0.1667, 0.0696], ["C", 0.6667, 0.5, 0.0696], ["C", 0.8333, 0.8333, 0.0696], ["C", 0.6667, 1.0, 0.0696], ["C", 0.8333, 0.3333, 0.0696], ["C", 0.0, 0.6667, 0.0696], ["C", 0.0, 0.1667, 0.0696], ["Si", 0.1667, 0.5, 0.1116], ["Si", 0.3333, 0.8333, 0.1116], ["Si", 0.1667, 1.0, 0.1116], ["Si", 0.3333, 0.3333, 0.1116], ["Si", 0.5, 0.6667, 0.1116], ["Si", 0.5, 0.1667, 0.1116], ["Si", 0.6667, 0.5, 0.1116], ["Si", 0.8333, 0.8333, 0.1116], ["Si", 0.6667, 1.0, 0.1116], ["Si", 0.8333, 0.3333, 0.1116], ["Si", 0.0, 0.6667, 0.1116], ["Si", 0.0, 0.1667, 0.1116], ["C", 0.1667, 0.6667, 0.1256], ["C", 0.3333, 0.0, 0.1256], ["C", 0.1667, 0.1667, 0.1256], ["C", 0.3333, 0.5, 0.1256], ["C", 0.5, 0.8333, 0.1256], ["C", 0.5, 0.3333, 0.1256], ["C", 0.6667, 0.6667, 0.1256], ["C", 0.8333, 0.0, 0.1256], ["C", 0.6667, 0.1667, 0.1256], ["C", 0.8333, 0.5, 0.1256], ["C", 0.0, 0.8333, 0.1256], ["C", 0.0, 0.3333, 0.1256], ["Si", 0.1667, 0.6667, 0.1674], ["Si", 0.3333, 0.0, 0.1674], ["Si", 0.1667, 0.1667, 0.1674], ["Si", 0.3333, 0.5, 0.1674], ["Si", 0.5, 0.8333, 0.1674], ["Si", 0.5, 0.3333, 0.1674], ["Si", 0.6667, 0.6667, 0.1674], ["Si", 0.8333, 0.0, 0.1674], ["Si", 0.6667, 0.1667, 0.1674], ["Si", 0.8333, 0.5, 0.1674], ["Si", 0.0, 0.8333, 0.1674], ["Si", 0.0, 0.3333, 0.1674], ["C", 1.0, 0.5, 0.1812], ["C", 0.1667, 0.8333, 0.1812], ["C", 0.0, 0.0, 0.1812], ["C", 0.1667, 0.3333, 0.1812], ["C", 0.3333, 0.6667, 0.1812], ["C", 0.3333, 0.1667, 0.1812], ["C", 0.5, 0.5, 0.1812], ["C", 0.6667, 0.8333, 0.1812], ["C", 0.5, 1.0, 0.1812], ["C", 0.6667, 0.3333, 0.1812], ["C", 0.8333, 0.6667, 0.1812], ["C", 0.8333, 0.1667, 0.1812], ["Si", 1.0, 0.5, 0.2232], ["Si", 0.1667, 0.8333, 0.2232], ["Si", 0.0, 0.0, 0.2232], ["Si", 0.1667, 0.3333, 0.2232], ["Si", 0.3333, 0.6667, 0.2232], ["Si", 0.3333, 0.1667, 0.2232], ["Si", 0.5, 0.5, 0.2232], ["Si", 0.6667, 0.8333, 0.2232], ["Si", 0.5, 1.0, 0.2232], ["Si", 0.6667, 0.3333, 0.2232], ["Si", 0.8333, 0.6667, 0.2232], ["Si", 0.8333, 0.1667, 0.2232], ["C", 0.1667, 0.6667, 0.2372], ["C", 0.3333, 0.0, 0.2372], ["C", 0.1667, 0.1667, 0.2372], ["C", 0.3333, 0.5, 0.2372], ["C", 0.5, 0.8333, 0.2372], ["C", 0.5, 0.3333, 0.2372], ["C", 0.6667, 0.6667, 0.2372], ["C", 0.8333, 0.0, 0.2372], ["C", 0.6667, 0.1667, 0.2372], ["C", 0.8333, 0.5, 0.2372], ["C", 0.0, 0.8333, 0.2372], ["C", 0.0, 0.3333, 0.2372], ["H", 0.1667, 0.6667, 0.2609], ["H", 0.3333, 0.0, 0.2609], ["H", 0.1667, 0.1667, 0.2609], ["H", 0.3333, 0.5, 0.2609], ["H", 0.5, 0.8333, 0.2609], ["H", 0.5, 0.3333, 0.2609], ["H", 0.6667, 0.6667, 0.2609], ["H", 0.8333, 0.0, 0.2609], ["H", 0.6667, 0.1667, 0.2609], ["H", 0.8333, 0.5, 0.2609], ["H", 0.0, 0.8333, 0.2609], ["H", 0.0, 0.3333, 0.2609], ["O", 0.4068, 0.2345, 0.857], ["O", 0.5081, 0.4884, 0.9621], ["O", 0.6466, 0.2826, 0.7171], ["O", 0.8048, 0.1478, 0.727], ["Ta", 0.4017, 0.832, 0.7352], ["O", 0.2237, 0.3667, 0.7575], ["O", 0.5813, 0.733, 0.8193], ["La", 0.4681, 0.5768, 0.7745], ["O", 0.3638, 0.4249, 0.8179], ["O", 0.2087, 0.0309, 0.6892], ["Ta", 0.9355, 0.1437, 0.8019], ["O", 0.5008, 0.9951, 0.643], ["O", 0.9906, 0.1023, 0.7652], ["O", 0.1566, 0.3084, 0.6452], ["O", 0.2811, 0.2992, 0.6988], ["O", 0.2631, 0.5959, 0.8016], ["O", 0.0099, 0.3109, 0.9057], ["La", 0.8549, 0.3146, 0.6798], ["O", 0.7674, 0.7855, 0.8718], ["O", 0.7192, 0.581, 0.8296], ["O", 0.8337, 0.7927, 0.6921], ["Ta", 0.6812, 0.1771, 0.7493], ["O", 0.576, 0.1872, 0.8227], ["O", 0.4877, 0.0286, 0.7594], ["O", 0.0234, 0.53, 0.9627], ["O", 0.6213, 0.5016, 0.6989], ["O", 0.6568, 0.3197, 0.6455], ["O", 0.3464, 0.6753, 0.9638], ["O", 0.5001, 0.173, 0.9099], ["O", 0.7131, 0.6612, 0.7507], ["La", 0.2675, 0.511, 0.6835], ["O", 0.3313, 0.6287, 0.7366], ["O", 0.5398, 0.7141, 0.6912], ["O", 0.9171, 0.5389, 0.908], ["O", 0.3133, 0.7732, 0.6929], ["La", 0.083, 0.5158, 0.7555], ["O", 0.7986, 0.9941, 0.8268], ["O", 0.0178, 0.883, 0.7435], ["O", 0.8113, 0.6614, 0.6432], ["Ta", 0.6704, 0.6599, 0.6709], ["Ta", 0.7704, 0.7812, 0.8316], ["O", 0.9967, 0.3496, 0.8006], ["Ta", 0.192, 0.4391, 0.8279], ["O", 0.557, 0.8339, 0.7598], ["O", 0.7504, 0.1289, 0.7861], ["O", 0.2399, 0.9551, 0.8011], ["O", 0.5088, 0.0075, 0.9643], ["O", 0.3465, 0.3258, 0.9137], ["La", 0.8043, 0.9053, 0.7333], ["O", 0.1609, 0.3114, 0.963], ["O", 0.9885, 0.6375, 0.7882], ["O", 0.9387, 0.8604, 0.8049], ["La", 0.4644, 0.8647, 0.9261], ["O", 0.1005, 0.217, 0.8265], ["O", 0.5516, 0.3933, 0.7667], ["O", 0.2818, 0.1418, 0.7517], ["O", 0.6499, 0.8233, 0.6438], ["Ta", 0.0516, 0.6984, 0.9353], ["O", 0.9833, 0.9932, 0.9645], ["Ta", 0.5277, 0.1622, 0.8674], ["O", 0.6516, 0.3331, 0.9633], ["O", 0.2175, 0.7937, 0.7498], ["La", 0.7387, 0.731, 0.9268], ["O", 0.3524, 0.6879, 0.6432], ["O", 0.1718, 0.8422, 0.9649], ["O", 0.6639, 0.843, 0.9618], ["La", 0.3758, 0.2087, 0.8019], ["La", 0.146, 0.0921, 0.9299], ["O", 0.9014, 0.567, 0.7218], ["Ta", 0.5142, 0.3362, 0.9348], ["O", 0.8608, 0.6679, 0.9628], ["La", 0.8108, 0.4284, 0.8161], ["Ta", 0.1666, 0.2011, 0.7363], ["Ta", 0.9276, 0.3995, 0.8862], ["La", 0.255, 0.4916, 0.9274], ["O", 0.0068, 0.4962, 0.646], ["O", 0.3108, 0.1741, 0.642], ["O", 0.0641, 0.4234, 0.7079], ["Ta", 0.1299, 0.1308, 0.6692], ["O", 0.0193, 0.4709, 0.85], ["O", 0.634, 0.482, 0.9084], ["O", 0.0173, 0.8361, 0.9159], ["O", 0.8273, 0.1565, 0.6441], ["O", 0.5527, 0.9698, 0.7041], ["La", 0.4718, 0.2433, 0.6811], ["Ta", 0.0749, 0.8352, 0.7792], ["O", 0.999, 0.9962, 0.6422], ["O", 0.0111, 0.1073, 0.7028], ["Ta", 0.711, 0.4923, 0.7378], ["O", 0.5069, 0.508, 0.645], ["O", 0.265, 0.4921, 0.8661], ["Ta", 0.4952, 0.8529, 0.669], ["O", 0.2106, 0.7081, 0.9155], ["O", 0.3442, 0.1769, 0.9632], ["O", 0.4738, 0.9693, 0.864], ["La", 0.4897, 0.5048, 0.8686], ["O", 0.7392, 0.2835, 0.8705], ["La", 0.0629, 0.7746, 0.6897], ["O", 0.1538, 0.8248, 0.6437], ["O", 0.4982, 0.6699, 0.9077], ["O", 0.787, 0.3768, 0.7644], ["La", 0.5401, 0.9397, 0.8117]]}, "definitions": "The barrier for holes is the channel's valence edge less the insulator's, and that for electrons is the insulator's conduction edge less the channel's. By our own rule, the glass's valence edge passes over one filled level for every 20 anions, which in oxides usually puts it 0.2 to 0.7 eV under the highest, and with nitrogen can put it further. Its conduction edge passes over up to as many empty levels that are spread over fewer than ten atoms.", "run_times": ["r²SCAN and HSE06 on the channel's crystal (8 atoms): 8 s on 16 vCPUs (Intel Xeon).", "melt, quench and vibrations of the glass with PET-MAD, 6 runs (96 atoms): 707 to 2,110 s each on 4 vCPUs (AMD EPYC, Intel Xeon).", "r²SCAN relaxation of the glass in the DFT code, 6 runs (96 atoms): 249 to 568 s each on 16 vCPUs (AMD EPYC).", "levels of the glass in the DFT code, once with HSE06 and twice with dielectric-dependent PBE0, 6 runs (96 atoms): 239 to 573 s each on 16 vCPUs (AMD EPYC, Intel Xeon).", "melt and quench of the insulator on the channel with PET-MAD, 10 runs (270 atoms): 1,051 to 1,424 s each on 16 vCPUs (AMD EPYC).", "r²SCAN relaxation of the stack in the DFT code, 10 runs (366 atoms): 294 to 514 s each on 16 vCPUs (AMD EPYC, Intel Xeon)."]}